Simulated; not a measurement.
{"film": "ZrSi2", "face": "ZrSi₂(021)", "precursor": "Zr(N(CH3)2)3Cp", "co_reactants": ["Si2Cl6", "H2"], "abbreviations": {"CpH": "cyclopentadiene, C5H6", "Cp": "cyclopentadienyl, C5H5"}, "about": "A calculated cycle of thermal atomic layer deposition (ALD), in growth on one face of the film itself, so it says nothing of nucleation on another material. Its values are calculated, and use a measurement only where they say so. The precursor and the process may never have been tried, and volatility wasn't calculated. * marks an adsorbed species, (g) a gas and (s) a solid. Formulas show which atoms are joined, and no multiple bonds.", "caveat": "In rev-vdW-DF2's tests of this slab with Cl, CO and an adatom, a finer k-mesh than the energies' moved an energy of adsorption by up to 0.02 eV (1.3%), a wider cell (where the site was the same) by 0.03 eV (2.3%), and more held layers by 0.10 eV (7.1%), where the percentages are of those energies' mean size. By rev-vdW-DF2's static energies this ending would take up more Si even at the film's Si-poor limit, so a lone fragment here binds to a face that would probably be partly covered.", "series": ["Thermal ALD on ZrSi₂(021) with Si2Cl6 and then H2, in which the metal's precursor changes", "Thermal ALD on ZrSi₂(021) from Zr(N(CH3)2)3Cp, in which the co-reactant changes", "Thermal ALD from Zr(N(CH3)2)3Cp and Si2Cl6 and then H2, in which the film or its face changes"], "conditions": "Zr(N(CH3)2)3Cp at 10 Pa for 2 s, then Si2Cl6 at 100 Pa for 10 s, then H2 at 100 Pa for 10 s, each followed by 5 s in vacuum.", "method": {"slab": "The slab was cut from the crystal at rev-vdW-DF2's lattice (a = 3.698, b = 14.789, c = 3.674 Å), and is 8.9 Å thick, with its lowest 56% of atoms held and Si outermost. In rev-vdW-DF2 it had the lowest surface energy, by only 2.8%, of 36 endings of 9 low-index faces that aren't polar, each in its smallest cell, at chemical potentials midway between those of the film's equilibria with its two neighbouring solids.", "dft": "Plane-wave PAW DFT in our DFT code. Each adsorbed fragment and each step was calculated alone on a slab about 11 to 14 Å wide. Learned potentials proposed poses and paths, and rev-vdW-DF2 gave the structures and the adsorbates' harmonic vibrations. r²SCAN+rVV10, optB88-vdW and RPBE are single points on those. optB88-vdW is close kin to rev-vdW-DF2, so their agreement shows little. RPBE has no dispersion, and can leave a molecule unbound on those structures, which acts as a false barrier to its landing, so its kinetics means little for bulky precursors.", "network": "The steps were listed by rule: the loss of each ligand, the scissions of small fragments, chosen transfers of H and of ligands, and the ways to volatile products. A step outside that list may be faster. A metal complex or silane that any of our cycles doses is taken only in the pose in which it lands, even where a step makes it on the face. Some have a form that is lower by 0.2 to about 2 eV, so such a step can be far too slow. A larger ligand breaks down only by the one or two routes that a rough search with the learned potential PET-MAD found easiest, and takes H in one order. That choice matters: for one Ru precursor, adding other cycles' carbon fragments cut the growth 7 to 600 times, and the precursor's own deposition thousands of times.", "rates": "Harmonic transition-state theory, on the adsorbates' own modes less a saddle's lowest, with those under 50 cm⁻¹ raised to that, and ideal gases with their full entropy. There's no tunnelling, and equivalent paths count once. Diffusion and a molecule's landing in its adsorbed state are assumed to have no barrier. An atom joins or leaves a solid, with no barrier, as a bare adatom. On a flat face a lone one usually lies well above the solid, so the last ligand may leave more easily at a real step or island. A metal atom can also do so with one of the face's O, as at a kink, and in a further run with one halogen. Either can give etching, which may or may not be real. Where DFT's layers of a compound film's own elements, or of Al or Zn, gather into islands, atoms also pass straight between those and the solids, which can speed etching as well as growth, though a step's values are a lone adatom's. Other atoms first have to leave theirs.", "simulation": "Our own mean-field rate equations, with 15 sites a nm² and nothing fitted to measurements, ran from the clean face for up to 100 cycles. Residues can go on building up for thousands, so even a growth that isn't marked as still changing may later fall, or stop. By-products never return, one with a metal, Si or B but no C or H leaves no faster than its vapour pressure in that functional allows (where it isn't also a reactant, and the calculated solids and 100 Pa of O2 can make it up; RPBE's is often many powers of ten above the others', and can give false etching), and the face keeps its structure. In a cycle, residues stay on top and block the face, and a solid that their chemical potentials favour is only noted. The precursor was also run by itself, on the steps that all its cycles on this face share, and once more with its metal's carbides, nitrides, oxides and phosphides free to grow and one atomic layer of the film within reach. Any carbon of its own can also become graphite, with no barrier, in a third such run, and in no other. In those three its own O, and its N except on a nitride, are crowded as its other fragments are. No other solid has a surface of its own, so the model can miss the growth of an oxide that ends a real window. The cycles ended sooner only where they repeated exactly, or were very slow to integrate. Any others are marked as still changing if their deposit varied by over 5% plus 0.005 atoms a nm² in the last 30, unless they swing. A swing's mean can depend on the time steps. The metal and each calculated compound of the film's two elements can grow, with no barrier to nucleation or to mixing, though a bare metal atom reaches a compound only through its pure solid, and one atomic layer of the earlier film can react in each cycle, or in the whole of a reactant's run by itself. Many windows rest on that depth. Si or B that nothing takes up stays adsorbed, so its dose limits itself by assumption. Bare foreign adatoms that are under 1e-20 a site name no solid, unless the face also holds islands of them, or bare carbon chains.", "crowding": "A fragment's binding weakens as in DFT's layers of it, or of one with the same two or more atoms other than H, and steeply beyond the densest, which a small cell can make too sharp for a large ligand. Any other, and NH3, is raised by the layer's spreading pressure times its van der Waals footprint, and if it's volatile by at most its binding. Any attraction in DFT's layers is left out, unless single atoms gather into islands. A gas with a calculated vapour pressure counts as volatile above 1e-4 Pa, a sharp switch that can itself start or stop the growth. Only this cycle's own layers lend their curves, so another cycle on this face may crowd the same fragment differently. A molecule that may lie on top of the layer takes almost no room, so one that evaporates slowly can pile up past a layer. A metal complex's saddle is raised as its reactants are, and any other by the mean of its two sides. There are no hydrogen bonds between unlike species, so NH3 and H2O are hindered too much. In 5678 of our rev-vdW-DF2 calculations of a fragment or a saddle in a layer of another, made after this rule was chosen, the mean rise was 0.52 eV, and 0.80 eV by this rule, whose mean error was 0.50 eV (77% of the rises' mean size). 40% of those layers were of O, CO, Cl or F, and 75% on pure metals. A full layer can jam, since a step's products need their whole size in it, which can give a false lack of growth. Growth can be very sensitive to those sizes: making one residue 7% smaller cut one cycle's a hundredfold, and giving fragments that differ only in H their own sizes, in place of one, moved some onsets by over 200 K, in several functionals alike. The model also assumes that H crowds only H, that bare metal atoms crowd only each other, that a co-reactant's own O, N, halogen, Si, B, Al or Zn species crowd only each other (but for O beside a halide or oxide precursor), and that all the rest crowd each other. In DFT's layers those groups do crowd each other. The assumption stands in for a real layer's defects and for reactions on top of it, so the groups' amounts can add up to more than a real face holds. One further run has a single group. Where a layer was calculated in two cells, and its lone fragment binds more strongly in the wider one than in the narrower, that gain is left out, as is any smaller repulsion."}, "checks_against_measurements": ["This model missed our pass mark against published processes (70% of each outcome right, and temperatures within 50 K, better than guessing their median and 75% in order). So did an earlier version, whose cases guided its changes. It ran at its own doses, on flat faces, and is fitted to no case, but wasn't built blind to any. Growth counted, self-limited or not, at any temperature that the paper tried, unless one foreign solid stayed favoured. The figures are rev-vdW-DF2's. Its new cases are too few for a pass. Of 6 processes that grew the metal, it grew it in 3, but all of those are just old cases with one more dose. In 6 that grew an oxide or a nitride, it grew no metal, but nothing else either. For 7 precursors, its temperatures of decomposition were a mean 219 K from the published ones (42% of the absolute temperature; +162 K with its sign), or 120 K (23%; +40 K) if their carbon can become graphite, against 85 K for guessing their median. Many of the published ones are only upper bounds, and one is disputed. On the old cases, which are no test of the changes, it grew the metal in 19 of the 24 that did (RPBE in 4, and rev-vdW-DF2 in 2 if every adsorbate crowds every other), and wrongly in 3 of the 11 that didn't. It was off by 78 K (16%; +58 K) in 18 lowest reported temperatures of growth, against 47 K for guessing, and by 267 K (50%; +255 K) in 8 of decomposition, or 126 K (24%; +37 K) with graphite, against 86 K. Temperatures outside 50 to 650 °C count as those ends, and without graphite 9 of the 15 precursors didn't decompose below 650 °C. Most of the processes that grew the metal burn the ligands of Ru, Rh or Ir, and none confirms the model's growth from a chloride, or of a silicide or an aluminide.", "The model also missed our pass mark on published processes for Co, Cu, Ni, Pt, W and four nitrides, with no silicide or aluminide among them. They were listed beforehand, but the model was then changed after runs on closely related cycles, and a few weren't calculated. In rev-vdW-DF2 it grew the metal in 13 of 15 that did (7 if every adsorbate crowds every other, and 4 in RPBE), though two of those were only a Cu precursor's own decomposition. The count stayed at 13 until more of nitrogen's steps were added, which made it 14, but that came after these results had been seen, so the gain is no test. It grew the metal in just 2 of 12 more that had been set aside as poorer tests. It grew a conducting nitride in 2 of 10 that did, and only from 450 °C. Of 28 that gave an oxide, another nitride or nothing, it wrongly grew the conductor in 11 (4 with that crowding), and nothing in 14. With O₂ or O₃ as the only co-reactant, all 12 processes of Co, Cu, Ni and W really gave oxides, but it gave the metal in 7. It was off by a mean 122 K (23% of the absolute temperature; +89 K with its sign) in 11 lowest reported temperatures of growth, most of all on the nitrides, against 79 K for guessing their median. In 11 temperatures of decomposition, many only bounds and none on Cu or Ni, it was off by 264 K (51%; +264 K), or 135 K (26%; +84 K) with graphite, against 66 K. Those figures count as 650 °C the 2 that didn't grow below that, and the 7 that didn't decompose (1 with graphite).", "Against the tabulated enthalpies of 26 whole reactions of 12 precursors (halides, carbonyls and RuO₄), for each molecule of precursor, the mean absolute error was 1.57 eV (47% of the mean size) in rev-vdW-DF2, 1.59 (47%) in r²SCAN+rVV10, 1.94 (57%) in optB88-vdW and 1.76 (52%) in RPBE. Every one was too far uphill in every method, so the methods' spread doesn't show this error. VASP repeated three of them in all but RPBE, and was a further 0.05 to 0.36 eV uphill (2% to 13% of the error). In rev-vdW-DF2, 93 differences between them of over 0.3 eV (5.1 on average) were 15% off, and 95% had the right sign. So rev-vdW-DF2 missed our pass mark (0.5 eV and 15%). For 3 that burn two precursors' ligands, the mean absolute error was 5.53 eV (8.9% of the mean size) in rev-vdW-DF2, 4.46 (7.1%) in r²SCAN+rVV10, 5.67 (9.1%) in optB88-vdW and 4.88 (7.8%) in RPBE. So rev-vdW-DF2 missed our pass mark (the same).", "Against 15 barriers of small molecules on Ru, Rh, Ir and NiAl, derived from measurements (three are those of functionals that match molecular beams, one of them RPBE), the mean absolute error was 0.41 eV (46% of the mean size) in rev-vdW-DF2, 0.50 (55%) in r²SCAN+rVV10, 0.35 (39%) in optB88-vdW and 0.16 (18%) in RPBE. On average rev-vdW-DF2 put the 7 from the gas 0.56 eV (77%) too low, the 5 splittings on the surface 0.29 eV (31%) too low and the 3 recombinations 0.28 eV (22%) too high. In rev-vdW-DF2, 29 differences between them of over 0.2 eV (0.87 on average) were 58% off, and 86% had the right sign. So rev-vdW-DF2 missed our pass mark (0.2 eV and 25%, with differences under 50% off and 85% right in sign). RPBE met it. Trends between faces are barely tested. No measured case had a halogen, a precursor or a large ligand, or was on Mo or a silicide.", "Against 9 binding energies of H, O and small molecules on Ru, Rh and Ir, derived from measurements, the mean absolute error was 0.33 eV (29% of the mean size) in rev-vdW-DF2, 0.49 (43%) in r²SCAN+rVV10, 0.33 (29%) in optB88-vdW and 0.29 (25%) in RPBE. In rev-vdW-DF2, all of them were too strong. RPBE's error is mostly that of NH₃ and two alkanes, which it binds too weakly or not at all. In rev-vdW-DF2, 7 differences between them of over 0.2 eV (0.61 on average) were 25% off, and 100% had the right sign. So rev-vdW-DF2 missed our pass mark (0.2 eV and 25%, with differences under 50% off and 85% right in sign). Trends between faces are barely tested. No measured case had a halogen, a precursor or a large ligand, or was on Mo or a compound."], "this_network": {"fragments": 117, "steps": {"with a saddle": 167, "with no saddle on their lowest proposed path": 1, "with an estimated top": 6, "dropped, since a fragment of theirs falls apart by itself": 1}, "layers": 20}, "how_steps_are_given": "Each functional's list is the reaction energy and the barrier (electronic, in eV), and log10 of the rate constant per second at 200, 300 and 400 °C. All are for the bare face, and count from reactants that lie apart, so crowding changes them. A rate is the constant times each reactant's coverage, and a landing's is for one site at its dose's pressure. The bonds and the prefactor are rev-vdW-DF2's, and the prefactor goes with the electronic barrier at 300 °C. The lists of fastest steps rank only scissions, chosen transfers and desorption, and not additions or most other reverse steps, which may be faster.", "cycle": {"simulation": "rev-vdW-DF2's at 400 °C", "outcome": "no growth of ZrSi2, with solid Si3N4 favoured", "route": "A closed route for one unit of film, which doesn't run at any useful rate. It's pieced together from the commonest steps in any of that simulation's cycles, with a preference for taking up a co-reactant and for ordinary by-products.", "net": {"reaction": "Zr(N(CH3)2)3Cp(g) + Si2Cl6(g) + 4 H2(g) → ZrSi2(s) + 3 CH3NCH2(g) + 5/2 C2H4(g) + 6 HCl(g)", "electronic energy, and free energy at 200, 300 and 400 °C with each gas at 1 bar, in eV": {"rev-vdW-DF2": [8.37, 3.92, 3.04, 2.16], "r²SCAN+rVV10": [9.08, 4.63, 3.75, 2.88], "optB88-vdW": [8.9, 4.45, 3.57, 2.7], "RPBE": [6.72, 2.28, 1.39, 0.52]}, "agreement": "The functionals agree on the sign at 300 °C, where they differ by up to 2.36 eV, or 80% of its mean size."}, "doses": [{"dose": "Zr(N(CH3)2)3Cp", "sum": "Zr(N(CH3)2)3Cp(g) → Zr(cyclo[CCHCHCHCH])* + 3 CH3NCH2(g) + 2 H2(g)", "steps": [{"step": "Zr(N(CH3)2)3Cp(g) → Zr(N(CH3)2)3(Cp)*", "rev-vdW-DF2": [-1.37, 0.0, 3.7, 3.6, 3.6], "r²SCAN+rVV10": [-1.52, 0.0, 3.7, 3.6, 3.6], "optB88-vdW": [-1.5, 0.0, 3.7, 3.6, 3.6], "RPBE": [0.45, 0.45, -9.8, -8.7, -7.9]}, {"step": "Zr(N(CH3)2)3(Cp)* → Zr(N(CH3)2)2(Cp)* + N(CH3)2*", "rev-vdW-DF2": [-2.08, 0.38, 8.2, 8.9, 9.4], "r²SCAN+rVV10": [-2.11, 0.39, 8.0, 8.8, 9.3], "optB88-vdW": [-1.91, 0.39, 8.0, 8.8, 9.3], "RPBE": [-0.93, 0.51, 6.8, 7.8, 8.4], "bonds_at_the_saddle": "Zr–N 3.18 Å", "log10_prefactor": 12.2}, {"step": "Zr(N(CH3)2)2(Cp)* → Zr(N(CH3)2)(Cp)* + N(CH3)2*", "rev-vdW-DF2": [-0.84, 0.3, 9.8, 10.4, 10.8], "r²SCAN+rVV10": [-0.92, 0.22, 10.7, 11.2, 11.5], "optB88-vdW": [-0.74, 0.32, 9.6, 10.2, 10.7], "RPBE": [-0.95, 0.0, 13.0, 13.1, 13.1], "bonds_at_the_saddle": "Zr–N 2.90 Å", "log10_prefactor": 13.1}, {"step": "Zr(N(CH3)2)(Cp)* → Zr(Cp)* + N(CH3)2*", "rev-vdW-DF2": [-0.73, 0.3, 9.8, 10.4, 10.8], "r²SCAN+rVV10": [-0.79, 0.28, 9.9, 10.5, 10.9], "optB88-vdW": [-0.68, 0.27, 10.1, 10.6, 11.0], "RPBE": [-0.91, 0.0, 13.0, 13.1, 13.1], "bonds_at_the_saddle": "Zr–N 2.88 Å", "log10_prefactor": 13.0}, {"step": "Zr(Cp)* → Zr(cyclo[CCHCHCHCH])* + H*", "rev-vdW-DF2": [0.34, 1.77, -5.3, -2.3, -0.1], "r²SCAN+rVV10": [0.32, 1.88, -6.6, -3.3, -1.0], "optB88-vdW": [0.43, 1.83, -6.0, -2.9, -0.6], "RPBE": [0.74, 2.05, -8.4, -4.8, -2.3], "bonds_at_the_saddle": "C–H 2.03 Å", "log10_prefactor": 13.2}, {"step": "N(CH3)2* → CH3NCH2* + H*", "times": "3", "rev-vdW-DF2": [0.3, 1.29, 1.1, 3.2, 4.7], "r²SCAN+rVV10": [0.22, 1.4, 0.0, 2.3, 3.9], "optB88-vdW": [0.32, 1.35, 0.4, 2.6, 4.2], "RPBE": [0.37, 1.42, -0.3, 2.0, 3.7], "bonds_at_the_saddle": "C–H 1.78 Å", "log10_prefactor": 14.5}, {"step": "CH3NCH2* → CH3NCH2(g)", "times": "3", "rev-vdW-DF2": [1.79, 1.79, 0.0, 3.1, 5.3], "r²SCAN+rVV10": [1.98, 1.98, -2.1, 1.5, 3.9], "optB88-vdW": [1.78, 1.78, 0.1, 3.3, 5.4], "RPBE": [0.82, 0.82, 10.3, 11.7, 12.6], "log10_prefactor": 18.9}, {"step": "2 H* → H2*", "times": "2", "rev-vdW-DF2": [0.97, 1.3, 0.1, 2.5, 4.1], "r²SCAN+rVV10": [1.15, 1.46, -1.6, 1.0, 2.9], "optB88-vdW": [0.96, 1.33, -0.2, 2.1, 3.8], "RPBE": [0.93, 1.29, 0.2, 2.5, 4.1], "bonds_at_the_saddle": "H–H 1.20 Å", "log10_prefactor": 13.8}, {"step": "H2* → H2(g)", "times": "2", "rev-vdW-DF2": [0.14, 0.14, 13.0, 13.1, 13.1], "r²SCAN+rVV10": [0.17, 0.17, 13.0, 13.1, 13.1], "optB88-vdW": [0.11, 0.11, 13.0, 13.1, 13.1], "RPBE": [-0.06, 0.0, 13.0, 13.1, 13.1], "log10_prefactor": 14.3}]}, {"dose": "Si2Cl6", "sum": "Zr(cyclo[CCHCHCHCH])* + Si2Cl6(g) → ZrSi2(s) + CCC* + 2 H2(g) + 6 Cl* + 2 C*", "steps": [{"step": "Si2Cl6(g) → Si2Cl6*", "rev-vdW-DF2": [-0.52, 0.0, 4.7, 4.7, 4.4], "r²SCAN+rVV10": [-0.54, 0.0, 4.7, 4.7, 4.5], "optB88-vdW": [-0.7, 0.0, 4.7, 4.7, 4.6], "RPBE": [0.46, 0.46, -4.9, -3.8, -3.0]}, {"step": "Si2Cl6* → 2 SiCl3*", "note": "Its top isn't a converged saddle, but is held where a learned potential's was. In DFT further bonds parted beyond its top.", "rev-vdW-DF2": [-1.79, 9.9, 10.4, 10.8], "r²SCAN+rVV10": [-1.94, 0.49, 7.8, 8.6, 9.3], "optB88-vdW": [-1.67, 0.38, 8.9, 9.6, 10.1], "RPBE": [-1.19, 0.92, 3.2, 4.9, 6.1], "log10_prefactor": 13.0}, {"step": "Zr(cyclo[CCHCHCHCH])* → Zr* + cyclo[CCHCHCHCH]*", "rev-vdW-DF2": [0.97, 2.36, -11.2, -6.8, -3.8], "r²SCAN+rVV10": [1.06, 2.5, -12.7, -8.1, -4.8], "optB88-vdW": [0.95, 2.29, -10.5, -6.3, -3.3], "RPBE": [1.01, 2.18, -9.3, -5.3, -2.5], "bonds_at_the_saddle": "Zr–C 2.67 Å", "log10_prefactor": 13.9}, {"step": "cyclo[CCHCHCHCH]* → cyclo[CCCHCHCH]* + H*", "rev-vdW-DF2": [0.83, 6.5, 7.7, 8.6], "r²SCAN+rVV10": [-0.38, 0.84, 6.4, 7.7, 8.5], "optB88-vdW": [-0.27, 0.92, 5.5, 6.9, 7.9], "RPBE": [-0.27, 0.87, 6.1, 7.4, 8.3], "bonds_at_the_saddle": "C–H 1.52 Å", "log10_prefactor": 15.0}, {"step": "cyclo[CCCHCHCH]* → CCHCHCHC*", "rev-vdW-DF2": [0.86, 1.14, 1.3, 3.4, 4.8], "r²SCAN+rVV10": [0.83, 1.23, 0.3, 2.5, 4.1], "optB88-vdW": [0.78, 1.07, 2.0, 3.9, 5.3], "RPBE": [0.76, 1.13, 1.4, 3.4, 4.9], "bonds_at_the_saddle": "C–C 2.31 Å", "log10_prefactor": 13.4}, {"step": "CCHCHCHC* → CHCHCHC* + C*", "rev-vdW-DF2": [-0.61, 0.88, 3.6, 5.2, 6.3], "r²SCAN+rVV10": [-0.61, 0.93, 3.0, 4.6, 5.8], "optB88-vdW": [-0.53, 0.89, 3.5, 5.1, 6.2], "RPBE": [-0.19, 0.98, 2.5, 4.2, 5.5], "bonds_at_the_saddle": "C–C 2.18 Å", "log10_prefactor": 12.9}, {"step": "SiCl3* → SiCl2* + Cl*", "times": "2", "rev-vdW-DF2": [-0.67, 0.3, 9.2, 9.7, 10.1], "r²SCAN+rVV10": [-0.72, 0.5, 7.1, 8.0, 8.6], "optB88-vdW": [-0.58, 0.37, 8.4, 9.1, 9.6], "RPBE": [-0.63, 0.5, 7.1, 8.0, 8.6], "bonds_at_the_saddle": "Cl–Si 2.75 Å", "log10_prefactor": 12.4}, {"step": "CHCHCHC* → CHCHC* + CH*", "rev-vdW-DF2": [-0.64, 1.27, 0.2, 2.5, 4.1], "r²SCAN+rVV10": [-0.81, 1.3, -0.1, 2.3, 3.9], "optB88-vdW": [-0.67, 1.23, 0.6, 2.8, 4.4], "RPBE": [-0.7, 1.26, 0.4, 2.6, 4.2], "bonds_at_the_saddle": "C–C 2.25 Å", "log10_prefactor": 13.6}, {"step": "SiCl2* → SiCl* + Cl*", "times": "2", "rev-vdW-DF2": [-0.87, 0.21, 10.0, 10.4, 10.7], "r²SCAN+rVV10": [-0.89, 0.34, 8.7, 9.3, 9.8], "optB88-vdW": [-0.77, 0.26, 9.5, 10.0, 10.3], "RPBE": [-0.78, 0.3, 9.1, 9.6, 10.0], "bonds_at_the_saddle": "Si–Cl 2.30 Å", "log10_prefactor": 12.3}, {"step": "CHCHC* → CHCC* + H*", "rev-vdW-DF2": [0.22, 1.46, -0.6, 1.8, 3.6], "r²SCAN+rVV10": [0.15, 1.52, -1.3, 1.2, 3.1], "optB88-vdW": [0.23, 1.52, -1.3, 1.3, 3.1], "RPBE": [0.3, 1.57, -1.9, 0.8, 2.7], "bonds_at_the_saddle": "C–H 1.38 Å", "log10_prefactor": 14.6}, {"step": "CHCC* → CCC* + H*", "rev-vdW-DF2": [0.41, 1.41, -0.7, 1.7, 3.4], "r²SCAN+rVV10": [0.39, 1.49, -1.5, 1.1, 2.9], "optB88-vdW": [0.4, 1.45, -1.1, 1.4, 3.2], "RPBE": [0.48, 1.47, -1.3, 1.2, 3.0], "bonds_at_the_saddle": "C–H 1.51 Å", "log10_prefactor": 14.1}, {"step": "SiCl* → Cl* + Si*", "times": "2", "rev-vdW-DF2": [-0.39, 0.64, 5.8, 7.0, 7.8], "r²SCAN+rVV10": [-0.43, 0.83, 3.8, 5.3, 6.4], "optB88-vdW": [-0.43, 0.59, 6.3, 7.4, 8.2], "RPBE": [-0.15, 0.93, 2.7, 4.4, 5.6], "bonds_at_the_saddle": "Si–Cl 2.58 Å", "log10_prefactor": 12.6}, {"step": "CH* → C* + H*", "rev-vdW-DF2": [0.1, 1.62, -3.0, -0.1, 1.9], "r²SCAN+rVV10": [0.07, 1.73, -4.1, -1.1, 1.0], "optB88-vdW": [0.06, 1.6, -2.8, 0.0, 2.0], "RPBE": [0.19, 1.65, -3.4, -0.5, 1.6], "bonds_at_the_saddle": "C–H 1.68 Å", "log10_prefactor": 14.1}, {"step": "2 H* → H2*", "times": "2", "values": "as above"}, {"step": "H2* → H2(g)", "times": "2", "values": "as above"}, {"step": "Zr* → Zr(s)", "reaction_energy_eV": {"rev-vdW-DF2": 0.42, "r²SCAN+rVV10": 0.54, "optB88-vdW": 0.37, "RPBE": 0.44}}, {"step": "1/2 Zr(s) + Si* → 1/2 ZrSi2(s)", "times": "2", "reaction_energy_eV": {"rev-vdW-DF2": -0.78, "r²SCAN+rVV10": -0.8, "optB88-vdW": -0.73, "RPBE": -0.72}}]}, {"dose": "H2", "sum": "CCC* + 8 H2(g) + 6 Cl* + 2 C* → 5/2 C2H4(g) + 6 HCl(g)", "steps": [{"step": "CCC* → C2* + C*", "rev-vdW-DF2": [-0.04, 1.38, -1.0, 1.5, 3.3], "r²SCAN+rVV10": [-0.2, 1.51, -2.3, 0.4, 2.3], "optB88-vdW": [-0.09, 1.35, -0.6, 1.8, 3.5], "RPBE": [0.04, 1.48, -2.0, 0.7, 2.6], "bonds_at_the_saddle": "C–C 1.91 Å", "log10_prefactor": 13.7}, {"step": "H2(g) → H2*", "times": "8", "rev-vdW-DF2": [-0.14, 0.0, 4.8, 4.7, 4.7], "r²SCAN+rVV10": [-0.17, 0.0, 5.1, 5.0, 4.9], "optB88-vdW": [-0.11, 0.0, 4.4, 4.4, 4.5], "RPBE": [0.06, 0.06, 2.6, 2.9, 3.2]}, {"step": "H2* → 2 H*", "times": "8", "rev-vdW-DF2": [-0.97, 0.32, 10.5, 10.9, 11.2], "r²SCAN+rVV10": [-1.15, 0.31, 10.7, 11.1, 11.3], "optB88-vdW": [-0.96, 0.37, 10.1, 10.5, 10.9], "RPBE": [-0.93, 0.36, 10.1, 10.6, 10.9], "bonds_at_the_saddle": "H–H 1.20 Å", "log10_prefactor": 13.8}, {"step": "C2* + H* → CHC*", "rev-vdW-DF2": [0.05, 1.29, -0.3, 2.0, 3.6], "r²SCAN+rVV10": [0.19, 1.46, -2.1, 0.6, 2.4], "optB88-vdW": [0.07, 1.34, -0.8, 1.6, 3.3], "RPBE": [-0.05, 1.27, -0.1, 2.2, 3.8], "bonds_at_the_saddle": "C–H 1.63 Å", "log10_prefactor": 13.4}, {"step": "CHC* + H* → C2H2*", "rev-vdW-DF2": [-0.2, 0.66, 6.2, 7.4, 8.2], "r²SCAN+rVV10": [-0.22, 0.8, 4.8, 6.2, 7.2], "optB88-vdW": [-0.19, 0.73, 5.4, 6.7, 7.7], "RPBE": [-0.35, 0.64, 6.4, 7.5, 8.3], "bonds_at_the_saddle": "C–H 1.53 Å", "log10_prefactor": 13.2}, {"step": "C2H2* + H* → CH2CH*", "rev-vdW-DF2": [-0.07, 0.8, 5.0, 6.4, 7.4], "r²SCAN+rVV10": [0.02, 0.98, 3.1, 4.9, 6.1], "optB88-vdW": [-0.11, 0.84, 4.6, 6.1, 7.1], "RPBE": [-0.15, 0.86, 4.4, 5.9, 7.0], "bonds_at_the_saddle": "C–H 1.58 Å", "log10_prefactor": 13.5}, {"step": "CH2CH* → CH2* + CH*", "rev-vdW-DF2": [-0.15, 0.94, 3.8, 5.4, 6.5], "r²SCAN+rVV10": [-0.27, 1.0, 3.0, 4.8, 6.0], "optB88-vdW": [-0.13, 0.96, 3.5, 5.2, 6.3], "RPBE": [-0.1, 1.06, 2.4, 4.3, 5.6], "bonds_at_the_saddle": "C–C 2.12 Å", "log10_prefactor": 13.6}, {"step": "Cl* + H* → HCl*", "times": "6", "rev-vdW-DF2": [2.0, 2.05, -7.4, -3.5, -0.8], "r²SCAN+rVV10": [2.19, 2.24, -9.5, -5.3, -2.3], "optB88-vdW": [1.99, 2.03, -7.3, -3.4, -0.7], "RPBE": [1.85, 1.85, -5.8, -2.2, 0.3], "bonds_at_the_saddle": "Cl–H 1.30 Å", "log10_prefactor": 14.5}, {"step": "HCl* → HCl(g)", "times": "6", "rev-vdW-DF2": [0.23, 0.23, 12.6, 12.9, 13.1], "r²SCAN+rVV10": [0.24, 0.24, 12.5, 12.8, 13.0], "optB88-vdW": [0.25, 0.25, 12.5, 12.8, 13.0], "RPBE": [-0.18, 0.0, 13.0, 13.1, 13.1], "log10_prefactor": 15.0}, {"step": "C* + H* → CH*", "times": "3", "rev-vdW-DF2": [-0.1, 1.52, -2.8, 0.0, 2.0], "r²SCAN+rVV10": [-0.07, 1.66, -4.2, -1.2, 1.0], "optB88-vdW": [-0.06, 1.54, -3.0, -0.1, 1.8], "RPBE": [-0.19, 1.47, -2.2, 0.5, 2.4], "bonds_at_the_saddle": "C–H 1.68 Å", "log10_prefactor": 13.4}, {"step": "CH* + H* → CH2*", "times": "4", "rev-vdW-DF2": [0.38, 1.14, 1.2, 3.3, 4.8], "r²SCAN+rVV10": [0.44, 1.33, -0.8, 1.6, 3.4], "optB88-vdW": [0.32, 1.15, 1.1, 3.2, 4.7], "RPBE": [1.17, 0.9, 3.0, 4.5], "bonds_at_the_saddle": "C–H 1.63 Å", "log10_prefactor": 13.3}, {"step": "2 CH2* → C2H4*", "times": "5/2", "rev-vdW-DF2": [0.09, 0.79, 3.7, 5.2, 6.3], "r²SCAN+rVV10": [0.14, 0.91, 2.4, 4.1, 5.3], "optB88-vdW": [0.16, 0.86, 2.9, 4.5, 5.7], "RPBE": [0.08, 0.9, 2.5, 4.2, 5.4], "bonds_at_the_saddle": "C–C 2.06 Å", "log10_prefactor": 12.1}, {"step": "C2H4* → C2H4(g)", "times": "5/2", "rev-vdW-DF2": [1.25, 1.25, 4.0, 6.3, 7.8], "r²SCAN+rVV10": [1.45, 1.45, 1.9, 4.5, 6.3], "optB88-vdW": [1.18, 1.18, 4.9, 7.0, 8.4], "RPBE": [0.53, 0.53, 11.8, 12.7, 13.1], "log10_prefactor": 17.3}]}]}, "competing_reactions": {"fastest_steps_of_each_reactant_and_ligand": {"Zr(N(CH3)2)3(Cp)*": [{"step": "Zr(N(CH3)2)3(Cp)* → Zr(N(CH3)2)3Cp(g)", "rev-vdW-DF2": [1.37, 1.37, 7.1, 9.4, 11.0], "r²SCAN+rVV10": [1.52, 1.52, 5.5, 8.1, 9.9], "optB88-vdW": [1.5, 1.5, 5.7, 8.3, 10.1], "RPBE": [-0.45, 0.0, 13.0, 13.1, 13.1], "log10_prefactor": 21.4}, {"step": "Zr(N(CH3)2)3(Cp)* → Zr(N(CH3)2)2(Cp)* + N(CH3)2*", "values": "as above"}, {"step": "Zr(N(CH3)2)3(Cp)* → Zr(cyclo[CCHCHCHCH])(N(CH3)2)3* + H*", "rev-vdW-DF2": [-1.14, 0.52, 6.6, 7.4, 7.9], "r²SCAN+rVV10": [-1.29, 0.52, 6.6, 7.3, 7.9], "optB88-vdW": [-1.01, 0.64, 5.3, 6.3, 7.0], "RPBE": [-0.36, 1.09, 0.6, 2.4, 3.6], "bonds_at_the_saddle": "C–H 1.48 Å", "log10_prefactor": 11.9}], "Si2Cl6*": [{"step": "Si2Cl6* → Si2Cl6(g)", "rev-vdW-DF2": [0.52, 0.52, 12.1, 12.9, 13.1], "r²SCAN+rVV10": [0.54, 0.54, 11.9, 12.7, 13.1], "optB88-vdW": [0.7, 0.7, 10.3, 11.4, 12.1], "RPBE": [-0.46, 0.0, 13.0, 13.1, 13.1], "log10_prefactor": 17.5}, {"step": "Si2Cl6* → 2 SiCl3*", "values": "as above"}, {"step": "Si2Cl6* → SiCl2SiCl3* + Cl*", "note": "Its top is the highest of several saddles.", "rev-vdW-DF2": [-1.69, 0.19, 10.0, 10.4, 10.6], "r²SCAN+rVV10": [-1.73, 0.26, 9.4, 9.8, 10.2], "optB88-vdW": [-1.56, 0.26, 9.3, 9.8, 10.1], "RPBE": [-0.96, 0.74, 4.3, 5.6, 6.6], "bonds_at_the_saddle": "Si–Cl 2.11 Å", "log10_prefactor": 12.1}], "H2*": [{"step": "H2* → H2(g)", "values": "as above"}, {"step": "H2* → 2 H*", "values": "as above"}], "N(CH3)2*": [{"step": "N(CH3)2* → CH3NCH2* + H*", "values": "as above"}], "(Cp)*": [{"step": "(Cp)* → cyclo[CCHCHCHCH]* + H*", "rev-vdW-DF2": [-0.56, 1.07, 3.6, 5.3, 6.5], "r²SCAN+rVV10": [-0.57, 1.17, 2.5, 4.4, 5.7], "optB88-vdW": [-0.52, 1.09, 3.3, 5.1, 6.3], "RPBE": [-0.41, 0.96, 4.7, 6.2, 7.3], "bonds_at_the_saddle": "C–H 1.67 Å", "log10_prefactor": 14.7}]}, "the_precursor_alone": {"about": "One dose and purge of the precursor on the clean face at 400 °C, in rev-vdW-DF2's simulation.", "gases_given_off_less_taken_up_per_nm2": {"H2(g)": 3.0, "Zr(N(CH3)2)3Cp(g)": -0.36, "CH3NCH2(g)": 0.15, "HCN(g)": 0.0089}, "left_on_each_nm2": {"Si*": 5.0, "C*": 1.4, "N*": 0.92, "Zr(cyclo[CCHCHCHCH])*": 0.32, "CCC*": 0.16}, "one_of_its_routes": "Zr(N(CH3)2)3Cp(g) → Zr(cyclo[CCHCHCHCH])* + 3 CH3NCH2(g) + 2 H2(g)", "steps": [{"step": "Zr(N(CH3)2)3Cp(g) → Zr(N(CH3)2)3(Cp)*", "values": "as above"}, {"step": "Zr(N(CH3)2)3(Cp)* → Zr(N(CH3)2)2(Cp)* + N(CH3)2*", "values": "as above"}, {"step": "Zr(N(CH3)2)2(Cp)* → Zr(N(CH3)2)(Cp)* + N(CH3)2*", "values": "as above"}, {"step": "Zr(N(CH3)2)(Cp)* → Zr(Cp)* + N(CH3)2*", "values": "as above"}, {"step": "Zr(Cp)* → Zr(cyclo[CCHCHCHCH])* + H*", "values": "as above"}, {"step": "N(CH3)2* → CH3NCH2* + H*", "times": "3", "values": "as above"}, {"step": "CH3NCH2* → CH3NCH2(g)", "times": "3", "values": "as above"}, {"step": "2 H* → H2*", "times": "2", "values": "as above"}, {"step": "H2* → H2(g)", "times": "2", "values": "as above"}]}, "by_thermodynamics": {"about": "Each reactant's most favourable overall reaction by itself or with the film, whatever its rate, among the calculated solids and this network's gases, by rev-vdW-DF2's free energy at 300 °C.", "Zr(N(CH3)2)3Cp": {"reaction": "9 ZrSi2(s) + Zr(N(CH3)2)3Cp(g) → 7 ZrSi(s) + 11 SiC(s) + 3 ZrN(s) + 23/2 H2(g)", "electronic energy, and free energy at 200, 300 and 400 °C with each gas at 1 bar, in eV": {"rev-vdW-DF2": [-8.22, -15.51, -16.51, -17.52], "r²SCAN+rVV10": [-9.4, -16.69, -17.68, -18.7], "optB88-vdW": [-9.44, -16.73, -17.73, -18.74], "RPBE": [-3.82, -11.11, -12.1, -13.12]}, "agreement": "The functionals agree on the sign at 300 °C, where they differ by up to 5.63 eV, or 35% of its mean size."}, "Si2Cl6": {"reaction": "3/2 ZrSi2(s) + Si2Cl6(g) → 5 Si(s) + 3/2 ZrCl4(g)", "electronic energy, and free energy at 200, 300 and 400 °C with each gas at 1 bar, in eV": {"rev-vdW-DF2": [-1.03, -1.48, -1.57, -1.66], "r²SCAN+rVV10": [-1.08, -1.53, -1.62, -1.71], "optB88-vdW": [-1.55, -2.0, -2.09, -2.18], "RPBE": [-1.4, -1.86, -1.95, -2.04]}, "agreement": "The functionals agree on the sign at 300 °C, where they differ by up to 0.52 eV, or 29% of its mean size."}, "H2": "none"}, "decomposition_in_the_gas": {"method": "Single points in Gaussian bases in our DFT code, on PBE0-D3(BJ) structures, for the single steps that a search with the learned potential OrbMol-v2 found likeliest. Saddles have transition-state theory's rates, and bonds that break without one a ceiling, from rejoining at every collision. The rates are for 10 Pa of the vapour in 100 Pa of N2, and are forward ones alone, so less is lost where the products rejoin. Surfaces, chains and routes of several steps aren't counted, and can be far faster. Against 5 measured rates of silanes' and aluminium alkyls' eliminations at high pressure, the rates were off by a mean factor of 18.1 in ωB97M-V, 19.8 in PBE0-D3(BJ) and 86.0 in r²SCAN-D4. As free-energy barriers, in ωB97M-V, 8 differences between them of over 0.2 eV (0.68 on average) were 29% off, and 100% had the right sign. So ωB97M-V missed our pass mark (tenfold, with differences under 50% off and 85% right in sign). No transition metal's rate was checked, nor the slowing at low pressure. These rates aren't in the simulation.", "Zr(N(CH3)2)3Cp": {"fastest_at_400_°C": "Zr(N(CH3)2)3Cp → Zr(CH3NCH2)(N(CH3)2)Cp + HN(CH3)2", "log10 of the calculated channels' forward rate per second at 200, 300 and 400 °C": {"ωB97M-V": [-3.5, 0.3, 2.1], "PBE0-D3(BJ)": [-3.2, 0.6, 3.2], "r²SCAN-D4": [-3.8, 0.2, 3.0], "ωB97M(2)": [-3.7, 0.2, 2.3]}}, "Si2Cl6": {"fastest_at_400_°C": "Si2Cl6 → SiCl4 + SiCl2", "log10 of the calculated channels' forward rate per second at 200, 300 and 400 °C": {"ωB97M-V": [-7.2, -3.5, -1.0], "PBE0-D3(BJ)": [-7.7, -3.9, -1.3], "r²SCAN-D4": [-7.7, -4.0, -1.3], "ωB97M(2)": [-8.3, -4.4, -1.7], "CCSD(T)": [-8.8, -4.8, -2.1]}}, "H2": {"fastest_at_400_°C": "H2 → 2 H", "log10 of a ceiling on the calculated channels' forward rate per second at 200, 300 and 400 °C": {"ωB97M-V": [-39.8, -31.6, -25.8], "PBE0-D3(BJ)": [-38.0, -30.1, -24.5], "r²SCAN-D4": [-39.4, -31.3, -25.6], "ωB97M(2)": [-39.8, -31.6, -25.8], "CCSD(T)": [-40.2, -31.9, -26.1]}}}}, "simulated_growth": {"about": "Simulated every 25 °C. Growth is the metal's atoms a nm² in the last cycle, and counts from 0.15. It's unlimited, as in chemical vapour deposition, if it's over 30 or if a dose of the precursor by itself still deposits over a quarter as much after 200 to 1,900 s of it, on the shared steps, which lack any traps or routes that this cycle's add. That deposit may then still be changing, by tenfold or more. What one reactant deposits otherwise is named at about that share, and etching is a net loss of the metal. Such rates assume an endless supply of gas. Self-limited growth needn't be saturated, since the cycle may clear the residues that stop a reactant by itself. A window is where growth is self-limited, the metal's share of the deposit is within 9 at.% of the film's, the precursor doesn't go on depositing with its residues, and no foreign solid is named. One is named only if it's favoured at the end of every dose (in unlimited growth, of the precursor's), among the elements and the incomplete set of compounds, nearly all binary, that were calculated. The face also has to hold over one atom a nm² of each of its foreign elements, even if only in whole ligands, so a solid may be favoured within a window too. Of several, the one that gains most for each of its atoms is named, though another may be more stable. All four functionals put every checked deposition from a halide, a carbonyl or RuO4 too far uphill, by about half of its enthalpy's mean size, so a lack of growth, or etching, may be false even where they agree.", "doubt": "The precursor's carbon has no sink in the model's main runs, so any that stays shuts the face, and limits the growth by assumption. A lack of deposition by the precursor alone, or a window's upper end, is therefore no sign that it's stable. In the other limit, if its carbon can also become graphite with no barrier, which may be too easy, the precursor alone still stops up to 650 °C in rev-vdW-DF2. Other residues, or fragments that don't reach bare C, can still shut the face, so that is no sign of stability either.", "rev-vdW-DF2": {"outcomes": {"50 to 125 °C": "no growth of ZrSi2, with solid ZrN favoured", "150 °C": "no growth of ZrSi2, with solid C favoured", "175 to 300 °C": "no growth of ZrSi2, with solid ZrN favoured", "325 to 425 °C": "no growth of ZrSi2, with solid Si3N4 favoured", "450 to 500 °C": "no growth of ZrSi2, with solid ZrN favoured", "525 to 650 °C": "no growth of ZrSi2, with solid SiC favoured"}, "°C": [100, 150, 200, 250, 300, 350, 400], "Zr in a cycle": [0, 0, 0, 0, 0, 0, 0], "Si in a cycle": [0, 0.0071, 0.0068, 0, 0, 0, 0.0084], "Zr from the precursor alone, with no sink for its carbon": [0, 0, 0, 0, 0, 0, 0], "Zr from the precursor alone, if its residues can form solids, and its carbon graphite, with no barrier": [0, 0, 0, 0, 0, 0, 0], "still_changing_in_the_last_cycle": "200 to 225 °C", "C left in broken ligands by its first dose": [4.0, 7.3, 6.1, 3.3, 3.4, 3.2, 3.5], "at_400_°C_where_the_cycles_give_no_growth": {"left_on_each_nm2": {"Si*": 6.6, "N*": 3.0, "Zr(cyclo[CCHCHCHCH])*": 1.4, "Zr(Cp)*": 0.23}}}, "r²SCAN+rVV10": {"outcomes": {"50 to 625 °C": "no growth of ZrSi2, with solid Si3N4 favoured", "650 °C": "no growth of ZrSi2, with solid SiC favoured"}, "°C": [100, 150, 200, 250, 300, 350, 400], "Zr in a cycle": [0, 0, 0, 0, 0, 0, 0], "Si in a cycle": [0, 0, 0, 0, 0, 0, 0], "Zr from the precursor alone, with no sink for its carbon": [0, 0, 0, 0, 0, 0, 0], "Zr from the precursor alone, if its residues can form solids, and its carbon graphite, with no barrier": [0, 0, 0, 0, 0, 0, 0], "still_changing_in_the_last_cycle": "525 °C", "C left in broken ligands by its first dose": [3.7, 8.0, 8.7, 7.5, 5.0, 2.7, 3.3], "at_400_°C_where_the_cycles_give_no_growth": {"left_on_each_nm2": {"Si*": 6.5, "N*": 2.3, "Zr(Cp)*": 1.1, "Zr(cyclo[CCHCHCHCH])*": 0.59}, "most_limiting_step": "Zr(cyclo[CCHCHCHCH])* → Zr* + cyclo[CCHCHCHCH]*, in the dose and purge of Si2Cl6. Its barrier on the bare face is 2.50 eV. Made ten times faster both ways, it raises the growth a few cycles later from -0.001 to 0.0024, the most of 30 tried that pile up no residue. Over the last 20 of 200 more cycles the mean growth is 0.0025 with that haste, and -0.00071 without. It makes a bare adatom, which real growth may not need."}}, "optB88-vdW": {"outcomes": {"50 to 200 °C": "no growth of ZrSi2, with solid ZrN favoured", "225 to 250 °C": "no growth of ZrSi2, with solid SiC favoured", "275 to 300 °C": "no growth of ZrSi2, with solid ZrN favoured", "325 to 400 °C": "no growth of ZrSi2, with solid Si3N4 favoured", "425 to 500 °C": "no growth of ZrSi2, with solid ZrN favoured", "525 to 650 °C": "no growth of ZrSi2, with solid SiC favoured"}, "°C": [100, 150, 200, 250, 300, 350, 400], "Zr in a cycle": [0, 0, 0, 0, -0.0053, 0, 0.0059], "Si in a cycle": [0, 0, 0.0084, 0, 0, 0, 0.012], "Zr from the precursor alone, with no sink for its carbon": [0, 0, 0, 0, 0, 0, 0], "Zr from the precursor alone, if its residues can form solids, and its carbon graphite, with no barrier": [0, 0, 0, 0, 0, 0, 0.0054], "still_changing_in_the_last_cycle": "225 and 300 °C", "where_the_film_loses_almost_only_Si,_which_can't_last": "50 °C", "C left in broken ligands by its first dose": [4.9, 8.3, 7.7, 4.9, 2.7, 3.5, 4.1], "at_400_°C_where_the_cycles_give_no_growth": {"left_on_each_nm2": {"Si*": 6.6, "N*": 1.3, "Zr(Cp)*": 0.98, "Zr(cyclo[CCHCHCHCH])*": 0.81}, "most_limiting_step": "Zr(cyclo[CCHCHCHCH])* → Zr* + cyclo[CCHCHCHCH]*, in the dose and purge of Si2Cl6. Its barrier on the bare face is 2.29 eV. Made ten times faster both ways, it raises the growth a few cycles later from 0.0059 to 0.05, the most of 36 tried that pile up no residue. Over the last 20 of 200 more cycles the mean growth is 0.041 with that haste, and 0.0059 without. It makes a bare adatom, which real growth may not need."}}, "RPBE": {"outcomes": {"50 to 650 °C": "no growth of ZrSi2"}, "°C": [100, 150, 200, 250, 300, 350, 400], "Zr in a cycle": [0, 0, 0, 0, 0, 0, 0], "Si in a cycle": [0, 0, 0, 0, 0, 0, 0], "Zr from the precursor alone, with no sink for its carbon": [0, 0, 0, 0, 0, 0, 0], "Zr from the precursor alone, if its residues can form solids, and its carbon graphite, with no barrier": [0, 0, 0, 0, 0, 0, 0], "C left in broken ligands by its first dose": [0, 0, 0, 0, 0, 0, 0], "at_400_°C_where_the_cycles_give_no_growth": {"left_on_each_nm2": {"Si*": 6.6}}}, "rev-vdW-DF2, if every adsorbate crowds every other": {"50 to 150 °C": "no growth of ZrSi2, with solid ZrN favoured", "175 to 275 °C": "no growth of ZrSi2, with solid SiC favoured", "300 °C": "no growth of ZrSi2, with solid C favoured", "325 to 375 °C": "no growth of ZrSi2, with solid SiC favoured", "400 to 650 °C": "no growth of ZrSi2"}, "rev-vdW-DF2, if a metal atom can join or leave the film with one halogen, as at a kink": {"50 to 125 °C": "no growth of ZrSi2, with solid ZrN favoured", "150 °C": "no growth of ZrSi2, with solid C favoured", "175 to 225 °C": "no growth of ZrSi2, with solid ZrN favoured", "250 to 425 °C": "no growth of ZrSi2, with solid Si3N4 favoured", "450 to 500 °C": "no growth of ZrSi2, with solid ZrN favoured", "525 to 650 °C": "no growth of ZrSi2, with solid SiC favoured"}}, "one_simulated_cycle": {"about": "Cycle 100 of rev-vdW-DF2's simulation at 400 °C, on each nm². Only the largest amounts are given.", "doses": [{"dose": "Zr(N(CH3)2)3Cp", "gases_given_off_less_taken_up": {"H2(g)": 0.093, "CH3NCH2(g)": 0.02, "Zr(N(CH3)2)3Cp(g)": -0.0068}, "left_after_its_purge": {"Si*": 6.6, "N*": 3.0, "Zr(cyclo[CCHCHCHCH])*": 1.5, "Zr(Cp)*": 0.084}, "change_in_solids": {}}, {"dose": "Si2Cl6", "gases_given_off_less_taken_up": {"H2(g)": 0.032, "Si2Cl6(g)": -0.0054}, "left_after_its_purge": {"Si*": 6.5, "N*": 3.0, "Zr(cyclo[CCHCHCHCH])*": 1.6}, "change_in_solids": {"ZrSi2(s)": 0.042, "ZrSi(s)": -0.038}}, {"dose": "H2", "gases_given_off_less_taken_up": {"H2(g)": -0.14, "HCl(g)": 0.018, "C2H4(g)": 0.016}, "left_after_its_purge": {"Si*": 6.6, "N*": 3.0, "Zr(cyclo[CCHCHCHCH])*": 1.4, "Zr(Cp)*": 0.23}, "change_in_solids": {"ZrSi2(s)": -0.036, "ZrSi(s)": 0.035}}]}, "simulated_window_up_to_400_°C": {"rev-vdW-DF2": "none", "r²SCAN+rVV10": "none", "optB88-vdW": "none", "RPBE": "none", "agreement": "No functional has one.", "rev-vdW-DF2, if every adsorbate crowds every other": "none", "rev-vdW-DF2, if a metal atom can join or leave the film with one halogen, as at a kink": "none"}}